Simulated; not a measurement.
{"formula": "FeNi15Zn4", "space_group": "P4/mmm", "property": "orbital make-up of the electronic states", "method": {"name": "r²SCAN, with Löwdin's projections of the states", "program": "our DFT code", "known_error": "In our tests on 61 crystals, our DFT code and VASP agreed within 0.05 eV on a centre and 1 point on a share nine times in ten, but another choice of orbitals often changes a share by 10 to 60% of itself, and typically moves a centre by 0.1 eV, or by 0.3 for an early metal's d and 0.7 for a metal's p."}, "notes": ["Our DFT code projects the states on free atoms' orbitals, made orthogonal by Löwdin's method, and our own script averages over energy, so counts and shares are approximate.", "A shell's centre is the mean energy of the middle 80% of its filled states, over all its element's atoms, and its marks are the means around their 10% and 90% points. Its count includes its share of the bonds, so a formally empty shell has one too.", "In our tests against measurement (in arXiv:1505.05245 and arXiv:2007.11150), r²SCAN put the d states of Zn and Cd 1.6 to 3.2 eV too high.", "Energies are from the Fermi level, and states are counted down to −12 eV, or −17 for Zn 3d. A shell may have gaps between its marks, so its centre is a mean and needn't be a level. Weight in a distant band can pull a mark far out, and the centre too.", "Densities of states are of both spins, and are converged to about 5%, except beside narrow peaks and in dips. Those at the Fermi level are averaged over about 0.1 eV, so beside a steep edge they take in its tail.", "The rest of the states lies in shells that aren't named, such as most elements' outer s, or in no orbital, as between the atoms. Most metals' empty p shells aren't projected on, so their neighbours' counts and shares take in part of that weight.", "The remaining notes are on the crystal's structure and ground state.", "r²SCAN puts the magnetic metals Cr, Fe and Co too low in energy beside many of their compounds, so one that has been made can seem unstable, most of all where that element is among its competing phases.", "r²SCAN can give a metal moments that are too large, or that the real one lacks, and can choose the wrong order."], "structure": {"cell": {"a": 3.53, "c": 17.62}, "sites": [["Fe", "1a", 0, 0, 0], ["Ni", "1c", 0.5, 0.5, 0], ["Ni", "2e", 0, 0.5, 0.5], ["Ni", "2h", 0.5, 0.5, 0.199], ["Ni", "2h", 0.5, 0.5, 0.3998], ["Ni", "4i", 0, 0.5, 0.0978], ["Ni", "4i", 0, 0.5, 0.2993], ["Zn", "2g", 0, 0, 0.1994], ["Zn", "2g", 0, 0, 0.3996]], "relaxed_in": "r²SCAN", "starting_structure": "a calculated one from the Alexandria database"}, "values": {"filled_shells": {"Fe 3d": {"electrons_per_atom": 6.6, "centre_eV": -3.54, "lower_mark_eV": -5.2, "upper_mark_eV": -1.2}, "Ni 3d": {"electrons_per_atom": 8.9, "centre_eV": -1.97, "lower_mark_eV": -3.8, "upper_mark_eV": -0.6}, "Zn 3d": {"electrons_per_atom": 10.0, "centre_eV": -7.27, "lower_mark_eV": -7.5, "upper_mark_eV": -6.5}}, "states_at_the_fermi_level_per_eV_per_atom": 0.62, "mean_states_per_eV_per_atom_in_ranges_from_the_fermi_level": {"−1.5 to 0 eV": 1.95, "−0.3 to 0 eV": 0.77, "0 to 0.3 eV": 0.6, "0 to 1.5 eV": 0.54}, "shares_at_the_fermi_level_percent": {"Ni 3d": 75, "Fe 3d": 3, "Zn 3d": 1, "the rest": 22}, "states_at_the_fermi_level_per_eV_per_atom_of_its_element": {"Fe 3d": 0.36, "Ni 3d": 0.62, "Zn 3d": 0.024}}, "ground_state": {"method": "r²SCAN", "program": "our DFT code", "energy_above_hull_meV_per_atom": 16, "magnetic_order": "ferromagnetic"}, "notes_on_the_results": {"notes": ["Within 1.5 eV of the Fermi level the density of states, per eV and atom and averaged over about 0.1 eV, is highest (2.98) at −1.30 eV. It stays above half of that from −1.83 to −0.48 eV, which reaches beyond those 1.5 eV. Within 1.5 eV of the Fermi level it is lowest (0.38) at +0.80 eV."]}, "run_times": {"this_property": ["Our DFT code, r²SCAN single point with density of states (20 atoms, 300 k-points, 1,444-point k-mesh for the density of states, spin-polarised): 3.0 min on 16 vCPUs (Intel Xeon)."]}}